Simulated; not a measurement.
{"series": "Knocking atoms off bare Cu(111), then modified (added H: 4 in the cell, or 6.1 per nm²), along the normal", "what_changes": "the kicked atoms", "about": "These values are gathered from the members' own records, and the series may have further members that aren't given here. A pair of members is compared in the methods that have both. The methods disagree on it if two put it in opposite orders, each by more than any stated margin, and it's otherwise too close to tell if one is within that margin. Signs are counted likewise. A percentage is null where the mean size is within the margin. Agreement between methods doesn't show that they're right.", "quantities": [{"quantity": "the least kick that takes it off, in eV", "methods_and_checks": ["Molecular dynamics in r²SCAN in VASP, on few k-points, with each threshold found to within 3%. Where surfaces are compared, each has one site, chosen for its few bonds to the host, and beside a foreign atom if any is. It needn't be the easiest site. A group's atoms all get the same velocity, and the threshold for a recoil of just one of them could be quite different. A sample was searched again in other functionals. Three thresholds in r²SCAN were checked against electron-beam damage. A threshold's largest part is the energy to free an atom, which was checked by 24 elements' cohesive energies, without zero-point or spin–orbit terms. In r²SCAN those are a mean of 0.36 eV (6%) off, and the differences between elements 0.51 eV (25%), of which 94% have the right sign. The three thresholds meet the marks that were set beforehand, but those differences miss theirs, of 20%, so a comparison between elemental solids is rough."], "members": [{"member": "Cu from atom 48, with 11 bonds to Cu and H", "note": "CuH leaves. It probably has to squeeze past another atom. Its own record lists doubts.", "r²SCAN": 5.18}, {"member": "CuH from atom 48, with 12 bonds to Cu and H", "note": "Cu leaves. It probably has to squeeze past another atom.", "r²SCAN": 5.22}, {"member": "H from atom 60, with 3 bonds to Cu", "r²SCAN": 2.75}]}, {"quantity": "the frozen removal energy, in eV", "methods_and_checks": ["In VASP, on few k-points. The energy to take the kicked atoms far away with every atom frozen, theirs and the slab's, as single points on the r²SCAN structure. The slab and the free atoms are each neutral, and each the lowest that a few starting spins led to. The other methods start from r²SCAN's electronic states, and only rVV10 has long-range dispersion. Nothing relaxes, so it's more than a desorption energy. It can't be measured."], "members": [{"member": "Cu from atom 48, with 11 bonds to Cu and H", "note": "Its own record lists doubts.", "r²SCAN": 5.05, "r²SCAN+rVV10": 5.31, "PBEsol": 5.33, "RPBE": 3.85}, {"member": "CuH from atom 48, with 12 bonds to Cu and H", "r²SCAN": 5.01, "r²SCAN+rVV10": 5.3, "PBEsol": 5.21, "RPBE": 3.58}, {"member": "H from atom 60, with 3 bonds to Cu", "r²SCAN": 2.73, "r²SCAN+rVV10": 2.77, "PBEsol": 2.81, "RPBE": 2.4}], "agreement": {"margin": 0.1, "all methods": {"on_each_member's_sign": {"agree": 3, "disagree": 0}, "on_each_pair's_order": {"agree": 2, "disagree": 0, "too_close_to_tell": 1}}, "r²SCAN+rVV10 against r²SCAN": {"on_each_member's_sign": {"agree": 3, "disagree": 0}, "on_each_pair's_order": {"agree": 2, "disagree": 0, "too_close_to_tell": 1}, "mean_difference": 0.197, "mean_absolute_difference_as_percent_of_the_mean_size": 4.6, "mean_absolute_difference_in_changes_between_members_as_percent_of_their_mean_size": 10.8}, "PBEsol against r²SCAN": {"on_each_member's_sign": {"agree": 3, "disagree": 0}, "on_each_pair's_order": {"agree": 2, "disagree": 0, "too_close_to_tell": 1}, "mean_difference": 0.187, "mean_absolute_difference_as_percent_of_the_mean_size": 4.4, "mean_absolute_difference_in_changes_between_members_as_percent_of_their_mean_size": 8.6}, "RPBE against r²SCAN": {"on_each_member's_sign": {"agree": 3, "disagree": 0}, "on_each_pair's_order": {"agree": 2, "disagree": 0, "too_close_to_tell": 1}, "mean_difference": -0.987, "mean_absolute_difference_as_percent_of_the_mean_size": 23.1, "mean_absolute_difference_in_changes_between_members_as_percent_of_their_mean_size": 47.4}}}]}